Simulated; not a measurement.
{"formula": "Ba2HfOS3", "space_group": "Immm", "property": "relaxed structure and formation energy", "method": {"name": "r²SCAN", "program": "dft", "known_error": "On compounds other than oxides and halides in our tests, it missed measured formation enthalpies by 0.06 eV per atom and volumes by 1.6% on average. Its competing phases and elements may have used any of our builds. Put on one zero, their energies agreed within 0.13 meV per atom in nine of ten, but about one magnetic run in fifty ended in another state."}, "notes": ["A learned potential took the relaxation's first steps, and DFT finished it. No distortion of lower symmetry was looked for, except any that an order of spins or orbitals brings, so the crystal may be unstable against one.", "The values with spin–orbit coupling rest on a further run, with no atom moved. All the others leave it out.", "The hull is built from a list of measured and predicted phases of these elements, in the same method. Most of those were relaxed by a learned potential and then loosely by DFT, which in a few left the potential's cell as it was.", "In our tests the cohesive energies of 22 transition metals missed by 0.4 eV per atom on average, and a compound carries its elements' errors in proportion.", "A label such as S1 counts that element's sites, in the structure's order.", "Our list of phases has no other structure of this formula, so none was compared.", "The gap in r²SCAN is typically 20 to 30% too narrow, by our tests."], "values": {"formation_energy_eV_per_atom": -2.589, "energy_above_hull_meV_per_atom": 53, "cohesive_energy_eV_per_atom": 5.75, "band_gap_eV": 2.03, "gap_is_direct": true, "least_direct_gap_eV": 2.03, "density_g_per_cm3": 5.53, "volume_Å3_per_atom": 24.25, "magnetic_order": "none", "formation_energy_with_spin_orbit_eV_per_atom": -2.587, "band_gap_with_spin_orbit_eV": 2.01, "least_direct_gap_with_spin_orbit_eV": 2.01, "dimensions_of_bonding": 3, "is_polar": false, "nearest_neighbours_Å": {"Hf–O": 2.07, "Hf–S": 2.52, "Ba–S": 3.15}, "neighbours": {"Ba": "7 S (2 at 3.15, 1 at 3.16 and 4 at 3.27 Å) and 2 O at 3.46 Å", "Hf": "2 O at 2.07 Å (180° apart) and 4 S (2 at 2.52 and 2 at 2.60 Å) [HfO₂S₄ octahedron]", "O": "2 Hf at 2.07 Å (180° apart) and 4 Ba at 3.46 Å", "S1": "2 Hf at 2.52 Å (180° apart) and 4 Ba at 3.15 Å", "S2": "1 Hf at 2.60 Å and 5 Ba (1 at 3.16 and 4 at 3.27 Å)"}, "lowest_mixture_of_other_formulas": [{"formula": "Ba4HfS6", "space_group": "R-3c", "share_of_atoms": 0.786, "formation_energy_eV_per_atom": -2.325, "structure_is_by_analogy": true}, {"formula": "HfO2", "space_group": "P2_1/c", "share_of_atoms": 0.214, "formation_energy_eV_per_atom": -3.802, "structure_is_from": "the Materials Project"}], "energy_above_that_mixture_meV_per_atom": 53}, "structure": {"cell": {"a": 4.142, "b": 5.037, "c": 16.272}, "sites": [["Ba", "4i", 0, 0, 0.3543], ["Hf", "2a", 0, 0, 0], ["O", "2b", 0, 0.5, 0.5], ["S", "2d", 0.5, 0, 0.5], ["S", "4i", 0, 0, 0.16]], "relaxed_in": "r²SCAN", "before_relaxation": {"source": "a calculated one from the Alexandria database", "space_group": "Immm", "cell": {"a": 4.161, "b": 5.058, "c": 16.358}, "sites": [["Ba", "4i", 0, 0, 0.3543], ["Hf", "2a", 0, 0, 0], ["O", "2b", 0, 0.5, 0.5], ["S", "2d", 0.5, 0, 0.5], ["S", "4i", 0, 0, 0.1598]]}}, "notes_on_the_results": {"notes": ["Through its 2 O and 7 S, Ba shares faces with 5 Ba and 4 Hf, edges with 4 Ba, and corners with 8 Ba and 1 Hf. Through its 2 O and 4 S, Hf shares faces with 8 Ba, and corners with 2 Ba and 4 Hf (Hf–O/S–Hf 180°).", "The formation energy is relative to bcc Ba, hcp Hf, O₂ molecules and orthorhombic S₈.", "No moments survive from a start with parallel spins.", "The band gap is direct, at Γ."]}, "run_times": {"relaxation_and_ground_state": ["The learned potential PET-MAD, first guess at the structure, which DFT may not use (7 atoms): 12 s on 4 vCPUs (AMD EPYC).", "r²SCAN single point, 3 runs (7 atoms): from 8 s (36 k-points) to 15 s (240 k-points) on 4 vCPUs (AMD EPYC), summing to 37 s.", "r²SCAN relaxation (7 atoms, 64 k-points, 5 steps): 16 s on 4 vCPUs (AMD EPYC).", "r²SCAN single point with band energies, 2 runs (7 atoms, 64 k-points): 9 s (bands at 4 k-points) and 14 s (bands at 79 k-points) on 4 vCPUs (AMD EPYC).", "r²SCAN+SOC single point with band energies (7 atoms, 36 k-points, bands at 8 k-points): 13 s on 4 vCPUs (AMD EPYC).", "Together these used 6.7 vCPU-minutes."]}}